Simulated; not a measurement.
{"formula": "Mn2NiAl", "space_group": "I-4m2", "property": "magnetic ground state among collinear orders", "method": {"name": "r²SCAN", "program": "dft", "known_error": "On metals of V to Ni other than oxides and halides in our tests, it told rightly whether a magnet has a net moment or is an antiferromagnet in 82 of 96, made strong magnets' net moments 14% too large on average, and gave moments to 13 of 22 that have no magnetic order. Its competing phases and elements may have used any of our builds. Put on one zero, their energies agreed within 0.13 meV per atom in nine of ten, but about one magnetic run in fifty ended in another state."}, "notes": ["The moments are spins alone, and a site's is that within a sphere whose radius is about 0.4 of its atom's shortest bond.", "A label such as Mn1 counts that element's sites, in the structure's order.", "The polarisation is averaged over about 0.1 eV.", "Moments that are too large can reverse the polarisation's sign, as they do in iron.", "In our tests r²SCAN made most magnetic metals' net moments too large, a few by over half. A weak moment can be several times too large, and even a large one may not be real.", "r²SCAN's large moments on Mn made several metals' volumes over 5% too large in our tests."], "caution": "Some of these results are doubtful; see the notes after them.", "values": {"magnetic_order": "ferrimagnetic", "kind_of_order_is_decided_in_this_method": true, "net_moment_μB_per_formula_unit": 0.86, "magnetisation_T": 0.2, "site_moments_μB": {"Mn1": -3.05, "Mn2": 3.52, "Ni": 0.33}, "spin_polarisation_at_fermi_level_percent": 15, "list_of_orders": [{"order": "the ground state's order (spins opposed in all of the Mn1–Mn2 pairs at 2.57 Å and none of the Mn1–Mn1 pairs at 3.85 Å)", "energy_meV_per_magnetic_atom": -262}, {"order": "spins opposed in 3/4 of the Mn1–Mn2 pairs at 2.57 Å and half of the Mn1–Mn1 pairs at 3.85 Å", "energy_meV_per_magnetic_atom": -211}, {"order": "spins opposed in half of the Mn1–Mn2 pairs at 2.57 Å and none of the Mn1–Mn1 pairs at 3.85 Å", "energy_meV_per_magnetic_atom": -118}, {"order": "parallel spins", "energy_meV_per_magnetic_atom": 0}]}, "structure": {"cell": {"a": 3.851, "c": 6.821}, "sites": [["Mn", "2a", 0, 0, 0], ["Mn", "2c", 0, 0.5, 0.25], ["Ni", "2b", 0, 0, 0.5], ["Al", "2d", 0, 0.5, 0.75]], "relaxed_in": "r²SCAN", "starting_structure": "a calculated one from the Alexandria database"}, "ground_state": {"method": "r²SCAN", "program": "dft", "energy_above_hull_meV_per_atom": 31}, "notes_on_the_results": {"notes": ["By their coarse meshes of k-points, the list's energies can be several meV off.", "The crystal lies 31 meV per atom above another structure of this formula, one from our own calculations in space group P4/nmm.", "Spins are opposed in all of the Mn1–Mn2 pairs at 2.57 Å.", "This is the lowest state found from 21 collinear starts. The list's distances and energies, per Mn, are from rougher runs with fewer k-points, on one structure close to the final one. With the two compared states relaxed and with the full k-points, this state lies 166 meV per Mn below parallel spins. The list leaves out further states, from −64 up."]}}